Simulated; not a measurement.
{"formula": "BaAg2GaSn", "space_group": "Imm2", "property": "surface energy and work function", "of": {"face": "(0 1 1)", "terminations": ["half a plane of Ba, with Ag at 1.00 Å beneath it as cut", "half a plane of Ba, with Sn at 1.09 Å beneath it as cut"]}, "method": {"name": "r²SCAN on a slab", "program": "dft", "known_error": "In our r²SCAN tests, work functions were 0.2 eV too low on average and up to 0.7 (37 faces of 16 crystals), and five elements' mean surface energies within 21% of measurement; compounds' are untested."}, "notes": ["The surface stress is rough: in our test on one face of a metal, it went from 0.8 to 1.9 N/m with the mesh and the thickness.", "The cut leaves half of one plane on each side, and a face that ends in a whole plane can have very different values.", "The cut breaks 14.0 Ba–Ag (3.48 to 3.92 Å), 10.5 Ag–Sn (2.82 to 3.33 Å), 7.0 Ba–Ga (3.57 Å), 7.0 Ba–Sn (3.64 to 3.75 Å) and 3.5 Ag–Ga (2.71 Å) bonds per nm², for the two new faces together.", "The slab's two sides differ, so its energy and stress are their means, and any pair of numbers is in the order of the terminations.", "The slab is bare and stoichiometric. A learned potential (PET-OMat) chose its cut and starting positions, from which r²SCAN relaxed it, with its middle held. A reconstruction may have been missed, and no other thickness was tried.", "The values leave out spin–orbit coupling."], "values": {"mean_surface_energy_J_per_m2": 0.79, "work_function_eV": [2.45, 2.76], "mean_tensile_surface_stress_averaged_over_directions_N_per_m": 0.7, "outer_atoms_move_out_from_slab_middle_A": [{"Ba": -0.25}, {"Ba": -0.2}]}, "structure": {"cell": {"a": 4.615, "b": 4.773, "c": 11.417}, "sites": [["Ba", "2a", 0, 0, 0], ["Ag", "2a", 0, 0, 0.3845], ["Ag", "2b", 0, 0.5, 0.7279], ["Ga", "2a", 0, 0, 0.6155], ["Sn", "2b", 0, 0.5, 0.2532]], "relaxed_in": "r²SCAN", "starting_structure": "a calculated one from the Alexandria database", "slab": {"atoms": 40, "thickness_A": 17.6, "surface_cell": {"a": 6.6, "b": 9.28, "gamma": 68.7}}}, "ground_state": {"method": "r²SCAN", "program": "dft", "energy_above_hull_meV_per_atom": 34, "magnetic_order": "none"}, "notes_on_the_results": {"notes": ["Another cut of this face gives 0.77 J/m², as the mean of its two sides."]}, "run_times": {"this_property": ["The learned potential PET-OMat, first guess at the structure, which DFT may not use (5 atoms): 6 s on 4 vCPUs (AMD EPYC).", "The learned potential PET-OMat, screening and relaxations of candidate slabs, 3 runs (at most 112 atoms): from 48 s (1 face) to 2.7 min (12 faces) on 16 vCPUs (AMD EPYC), summing to 4.4 min.", "r²SCAN relaxation in a fixed cell, 6 runs (cell with vacuum): from 17 s (15 atoms, 64 k-points, 4 steps) to 3.6 min (40 atoms, 24 k-points, 6 steps) on 16 vCPUs, summing to 12 min.", "r²SCAN single point, 10 runs: from 18 s (5 atoms, 2,160 k-points) to 11 min (60 atoms, 45 k-points, cell with vacuum) on 16 vCPUs, summing to 20 min.", "r²SCAN single point, 2 runs (5 atoms): 82 s (12×12×12 k-mesh) and 5.3 min (1,863 k-points) on 4 vCPUs (Intel Xeon).", "Together these used 10 vCPU-hours.", "These runs were for 6 cuts of its faces together."]}}